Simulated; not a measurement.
{"formula": "C6H4BO2Cl", "space_group": "C2/c", "property": "refractive index and optical absorption", "method": {"name": "r²SCAN+rVV10 by independent particles, moved to HSE06's gap, without excitons, local fields, phonons or spin–orbit coupling", "program": "dft", "known_error": "In our tests on three crystals of molecules or rare-gas atoms the refractive index was 6 to 9% too high, partly because their relaxed cells are denser than the measured ones."}, "notes": ["Local fields, which are strong in a molecule or a molecular ion, would lower the index most along its bonds, and can halve the birefringence, though they hardly changed a carbonate's.", "The onsets rest on HSE06's gap, which is too narrow in such crystals, and leave out excitons, which lower a real edge and so take back much of that error, or reverse it. In our two tests, that gap lay 0.3 and 0.4 eV above the measured edge of absorption.", "The remaining notes are on the crystal's structure and ground state.", "In a crystal of molecules, the gap in r²SCAN+rVV10 was typically 35 to 45% narrower than by G₀W₀ in our tests."], "values": {"refractive_index_at_long_wavelengths": 1.77, "electronic_permittivity": 3.12, "refractive_index_at_589_nm": 1.81, "refractive_index_at_589_nm_by_polarisation": {"nearly perpendicular to the ab plane": 1.53, "at 6° from a": 1.86, "along b": 2.0}, "birefringence_at_long_wavelengths": 0.419, "birefringence_at_589_nm": 0.466, "abbe_number": 25, "onset_of_direct_absorption_at_1_per_μm_eV": 4.73, "onset_above_band_gap_eV": 0.22, "onset_of_direct_absorption_at_10_per_μm_eV": 4.94, "direct_absorption_at_589_nm_per_μm": 0, "efficiency_of_an_ideal_solar_cell_0.5_μm_thick_by_direct_absorption_percent": 0.0}, "structure": {"cell": {"a": 10.422, "b": 9.688, "c": 6.993, "beta": 119.85}, "sites": [["C", "8f", 0.0714, 0.0145, 0.2661], ["C", "8f", 0.0712, 0.2287, 0.7645], ["C", "8f", 0.1462, 0.1057, 0.7811], ["H", "8f", 0.1267, 0.3253, 0.7758], ["H", "8f", 0.2568, 0.105, 0.804], ["B", "4e", 0, 0.2273, 0.25], ["O", "8f", 0.1185, 0.149, 0.2778], ["Cl", "4e", 0, 0.407, 0.25]], "relaxed_in": "r²SCAN+rVV10", "starting_structure": "a measured one from the Crystallography Open Database"}, "ground_state": {"method": "r²SCAN+rVV10", "program": "dft", "energy_above_hull_meV_per_atom": 235, "magnetic_order": "none"}, "notes_on_the_results": {"notes": ["Every transition is moved up by 0.75 eV, which makes the least direct gap 4.54 eV, as in HSE06. The band gap in HSE06 is 4.51 eV, and without phonons nothing is absorbed between the two.", "The transition across r²SCAN+rVV10's least direct gap, at Γ, is forbidden or nearly so: its Kane energy 2|p|²/m is under 0.01 eV. The first transition at that point whose mean Kane energy is 1 eV or more lies 0.76 eV higher.", "Some polarisation reaches 1 per μm at 4.66 eV, and at 5.22 eV all of them do, a spread of 0.56 eV. The first polarisation lies at 8° from a and the last nearly perpendicular to the ab plane, 85° apart.", "Up to 12 eV, the mean ε₂, smoothed by 0.1 eV, has peaks of 5.5 at 5.9 eV, 0.94 at 7.3 eV and 1.5 at 9.4 eV.", "The remaining notes are on the crystal's structure and ground state.", "Its volume ends 6% smaller than in the measured structure from which it began. The calculation leaves out thermal and zero-point expansion."]}, "run_times": {"this_property": ["HSE06 single point with band energies (28 atoms, 18 k-points, bands at 5 k-points): 14 s on 16 vCPUs (AMD EPYC).", "r²SCAN+rVV10 single point with independent-particle optics (28 atoms, 60 k-points, 122 bands, k·p interpolation between the k-points): 67 s on 16 vCPUs (Intel Xeon).", "r²SCAN+rVV10 single point with independent-particle optics (28 atoms, 60 k-points, 1 k-point for the optics, 45 empty bands): 13 s on 16 vCPUs (AMD EPYC).", "Together these used 25 vCPU-minutes."]}}